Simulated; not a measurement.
{"formula": "Co2Pd2O7", "space_group": "Fd-3m", "property": "optical response and colour of a metal", "method": {"name": "r²SCAN+U (U = 2.3 eV on Co)", "program": "dft", "known_error": "In our tests on 21 metals, its reflectance near 633 nm missed the measured one by 4 percentage points in the median, but by 19 to 28 in copper, TiN and AuAl₂, and in an earlier test by 38 in VN."}, "notes": ["The spectrum is that of independent particles, without local fields or spin–orbit coupling. The free electrons' damping isn't calculated, but taken as 0.1 eV. The transitions between bands are smeared by 0.1 eV, and their lifetimes, which would smooth peaks and dips, are left out.", "A reflectance is a flat surface's at normal incidence, and the colour is that of its mirror reflection in daylight. They and ε are means over polarisations. The film is free-standing and has that mean ε, and the sunlight is AM1.5G. The sphere is far smaller than the wavelength, and a value for a range is a mean over photon energy. The dip is the lowest clear local minimum from 390 to 750 nm, and its place is only rough.", "These are the figures of the magnetic order that is given, and can change much with that order. The plasma energy and colour can be far off if the moments are false.", "The lowest plasmon is taken as the first energy at which ε₁ rises through zero with an ε₂ under 2, or under 5 if that zero is sharp. The strongest peak of energy loss can lie far higher.", "The remaining notes are on the crystal's structure and ground state.", "r²SCAN+U can choose the wrong magnetic order, or give one to a crystal that really has none."], "caution": "The crystal's structure or ground state is in some doubt; see the notes after the results.", "structure": {"origin_choice": 2, "cell": {"a": 9.625}, "sites": [["Co", "16c", 0, 0, 0], ["Pd", "16d", 0.5, 0.5, 0.5], ["O", "8a", 0.125, 0.125, 0.125], ["O", "48f", 0.3997, 0.125, 0.125]], "relaxed_in": "r²SCAN+U (U = 2.3 eV on Co)", "starting_structure": "a calculated one from the Alexandria database"}, "values": {"unscreened_plasma_energy_of_free_electrons_eV": 1.87, "lowest_plasmon_eV": 7.36, "interband_onset_eV": null, "reflectance_percent": {"450 nm": 39, "550 nm": 26, "633 nm": 23, "650 nm": 24}, "permittivity_at_633_nm": {"ε1": 6.0, "ε2": 4.0}, "dip_in_reflectance": {"wavelength_nm": 610, "reflectance_percent": 23}, "interband_ε2": {"0.5 eV": 24, "0.75 eV": 15, "1 eV": 9.6, "1.25 eV": 7.0, "1.5 eV": 4.6, "2 eV": 3.6, "3 eV": 11, "5 eV": 7.6}, "colour_CIELAB": {"L*": 58, "a*": 1, "b*": -16, "C*": 16}, "sunlight_absorbed_by_an_opaque_piece_percent": 67, "daylight_through_a_10_nm_film_percent": 64, "absorption_of_a_small_sphere_in_water_um2_per_um3": {"400 to 700 nm": 7.1, "700 to 1350 nm": 8.6}, "mean_interband_ε2_from_800_to_2500_nm": 11}, "ground_state": {"method": "r²SCAN+U", "program": "dft", "energy_above_hull_meV_per_atom": 136, "magnetic_order": "ferromagnetic"}, "notes_on_the_results": {"notes": ["The mean ε₁ first rises through zero at 0.81 eV, but with an ε₂ of 14 that is too damped to count as a plasmon. The lowest zero that is sharp, or has little loss, is the plasmon at 7.36 eV.", "Up to 8 eV, the mean ε₂ of the transitions between bands has a local peak of 17 at 4.0 eV. It is already over 1 at 0.3 eV, the lowest energy that is looked at, so no onset is given. A clear window, in which it stays under 1 just above the plasmon, is looked for only where the plasmon lies under 5 eV.", "Between 0.5 and 5 eV, a small sphere of it in water absorbs with its most prominent peak at 1.28 eV, where its cross-section for each volume is 13 μm² per μm³ and ε is 1.7 + 6.3i. By 5 eV that cross-section has risen further, to 67. The sphere's plasmon needs ε₁ near −3.5 and a small ε₂.", "The remaining notes are on the crystal's structure and ground state.", "The Co ions lie on a symmetry axis and, by a rough count from the net moment, may have their d level partly filled, and no run started from a Jahn–Teller distortion that alternates from ion to ion. So r²SCAN+U could have missed a gap that needs such a distortion, or an order of the orbitals or charges.", "The crystal comes out as a metal with its U, which suits insulators: a U favours moments, and an order of charges or orbitals that would open a gap can be missed."]}, "run_times": {"this_property": ["r²SCAN+U single point with independent-particle optics (22 atoms, 8×8×8 k-mesh, 233 bands, k·p interpolation between the k-points, spin-polarised): 65 s on 16 vCPUs (AMD EPYC)."]}}